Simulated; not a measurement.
{"formula": "Sr2Ag2RuO6", "space_group": "C2/m", "property": "magnetic ordering temperature, exchange couplings and magnons", "method": {"name": "r²SCAN linear response, with a classical Monte Carlo", "program": "The DFT code and UppASD 6.0.2"}, "notes": ["These values belong to the calculated collinear order, which may well not be the real one, and another order would have others.", "The spins are turned slightly, with all the electrons free to relax, and the energy is mapped on E = −Σ J e·e over pairs of unit vectors, so a positive J favours parallel spins.", "The Curie–Weiss temperature is much rougher than an ordering temperature, and can have the wrong sign where couplings compete.", "A coupling's neighbours are the number of such pairs that an atom of its first site has, on average.", "An element's sites are numbered as they come in the structure.", "The remaining notes are on the crystal's structure and ground state.", "Without a U, r²SCAN can turn an insulating oxide or halide with moments into a metal.", "r²SCAN can give a metal moments that are too large, or that the real one lacks, and can choose the wrong order."], "caution": "Some of these results are doubtful; see the notes after them.", "values": {"curie_temperature_K": 35, "mean_field_temperature_K": 46, "curie_weiss_temperature_K": 46, "model_keeps_the_order": true, "magnon_bandwidth_meV": 19, "spin_wave_stiffness_meV_Å2": 82, "exchange_stiffness_pJ_per_m": 0.33, "mean_spins_with_what_they_induce_μB": {"Ru": 2.0}, "chief_couplings": [{"pair": "Ru–Ru", "distance_Å": 6.03, "neighbours": 2, "J_meV": 2.61}, {"pair": "Ru–Ru", "distance_Å": 6.09, "neighbours": 4, "J_meV": 0.94}, {"pair": "Ru–Ru", "distance_Å": 6.23, "neighbours": 2, "J_meV": 0.79}, {"pair": "Ru–Ru", "distance_Å": 8.45, "neighbours": 4, "J_meV": 0.4}, {"pair": "Ru–Ru", "distance_Å": 8.96, "neighbours": 4, "J_meV": 0.07}, {"pair": "Ru–Ru", "distance_Å": 10.48, "neighbours": 4, "J_meV": -0.07}, {"pair": "Ru–Ru", "distance_Å": 12.46, "neighbours": 2, "J_meV": 0.13}]}, "structure": {"cell": {"a": 6.029, "b": 10.574, "c": 6.229, "beta": 96.87}, "sites": [["Ag", "4g", 0, 0.1362, 0], ["Sr", "4h", 0, 0.3346, 0.5], ["Ru", "2c", 0, 0, 0.5], ["O", "4i", 0.2796, 0, 0.663], ["O", "8j", 0.11, 0.1366, 0.324]], "relaxed_in": "r²SCAN", "starting_structure": "a calculated one from the Alexandria database"}, "ground_state": {"method": "r²SCAN", "program": "dft", "energy_above_hull_meV_per_atom": 146, "magnetic_order": "ferromagnetic", "kind_of_order_is_decided_in_this_method": false}, "notes_on_the_results": {"notes": ["An oxide or a halide without a gap is often a false metal, whose couplings can be far from the real crystal's.", "In this calculation it is a metal. The moment on O1 (0.16 μB) counts as induced, and not as a spin. Induced moments are by Hirshfeld's partitioning.", "All of one atom's couplings add up to: Ru +12.0 meV. The model fades them out between 12 and 24 Å, and each sum is of the faded ones, though the chief couplings are given whole.", "In the model this order is stable against every small turn, so no spiral, canting or other order lies lower.", "The magnons are from linear spin-wave theory without anisotropy. Their stiffness is the geometric mean of three principal values that run from 73 to 98 meV Å². The higher magnons would be broadened by the electrons' spin flips.", "The response is on a k-mesh of 432 points, with a smearing of 0.1 eV.", "A metal's distant couplings converge slowly. In our test on 142 metals of up to 16 atoms, by the force theorem, a k-mesh 1.5 times as fine, with the couplings faded out by 36 Å, changed the mean-field temperature by a median 1%. It changed those stiffnesses and magnon speeds that we would give as values by a median 3%, and one in ten by over 14%, and it reversed the order's stability against small turns in 9 of the metals.", "The remaining notes are on the crystal's structure and ground state.", "The magnetic order is undecided, since the lowest states are too close to rank with confidence.", "The ground state leaves out spin–orbit coupling, which is strong on Ru, and can change or remove the moments, and with them the order and any gap."]}, "run_times": {"this_property": ["r²SCAN single point (11 atoms, 80 k-points, spin-polarised, light settings): 18 s on 4 vCPUs (AMD EPYC).", "r²SCAN single point with exchange couplings (11 atoms, 432 k-points, spin-polarised): 15 min on 8 vCPUs (Intel Xeon).", "UppASD, classical Heisenberg Monte Carlo temperature scan with the model's ground state and spin waves (1 spin and 146 couplings per cell, supercells of some thousands of spins): 2.7 min on 2 vCPUs (AMD EPYC).", "Together these used 2.1 vCPU-hours."]}}